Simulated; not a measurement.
{"material": "amorphous Tb₀.₉B₀.₁O₁.₅ on 4H-SiC", "family": "amorphous insulators on GaN and silicon carbide", "design": {"channel": "4H-SiC", "host": "Tb", "guest": "B", "share": 0.1, "nitrogen": 0}, "what": "one periodic stack of amorphous Tb₀.₉B₀.₁O₁.₅ and 4H-SiC(0001), with two interfaces", "formula": "Tb34B4C120H24O69Si120", "method": "Quenched from the melt with the learned potential PET-MAD, and partly relaxed in r²SCAN (our DFT code) with the channel's inner planes held. The barriers use this stack's line-up, HSE06 edges for the channel, and dielectric-dependent PBE0 edges for the vibrating glass. The channel is two mirrored halves, whose backs are capped with hydrogen and face each other across a gap.", "check_against_measurements": {"summary": "Barriers for holes were compared with 18 photoemission values from three groups, mostly of simple oxides on GaN. A change of insulator within one group's values was 0.63 eV off, against 1.03 eV for predicting no change, but among the metal oxides alone it was hardly better than predicting no change. Barriers for electrons failed the same check (1.6 eV off, no better than no change), and oxynitrides, the interface's own dipole and the other properties are unchecked.", "properties": {"barrier for holes": {"bar": "missed, with an error in a change of 0.63 eV, where 0.5 was allowed and predicting no change gives 1.03", "least_change_taken_as_resolved": "0.65 eV"}}, "failed": {"barrier for electrons": "an error in a change of 1.63 eV, against a bar of 0.50 and 1.60 for predicting no change"}}, "known_limit": "Against 12 measured cases on GaN and SiC, ten of this method's conduction edges were within about 0.8 eV, as often high as low. MgO's was about 3 eV too low, and that of an oxide of Al and Ti 1.5 eV too high. So a change in the barrier for electrons between insulators was no better than predicting none. Where our DFT code holds a lanthanide's 4f shell in the core, it uses pslibrary's PAW files with an added f projector. That projector was set by agreement with VASP, so a repeat in VASP isn't wholly independent.", "caveats": ["The learned potential treated Tb as Y. DFT has Tb with its 4f shell in the core, so the edges leave out any 4f levels.", "By our own rule, a cell is partly crystallised if its cations' strongest Bragg peak is over half a perfect crystal's. Glassy ones have 0.15 to 0.4 of it, and some lie between.", "The hybrid's gaps of these glasses can miss those of real films by about 2 eV either way. Silica's is 9.9 eV against a measured 8.9 (Afanas'ev and Stesmans, 2000), and MgO's barriers on GaN are 2.3 eV for holes and 0.1 for electrons, against a measured 1.2 and 2.8 (Supardan and colleagues, 2019)."], "quench_ps": 13.8, "partly_crystallised": false, "strongest_bragg_peak_of_the_cations": 0.447, "barriers_ev": {"electrons": -0.199, "holes": 2.805}, "r2scan_gap_at_one_k_point_ev": 2.332, "largest_force_left_ev_angstrom": 0.096, "structure_from_learned_potential": {"lattice_angstrom": [[9.228, 5.328, 0.0], [-9.228, 5.328, 0.0], [0.0, 0.0, 45.08]], "sites_fractional": [["Si", 0.0051, 0.507, 0.6047], ["Si", 0.1669, 0.8311, 0.606], ["Si", 0.0042, 0.9988, 0.6086], ["Si", 0.1649, 0.3324, 0.608], ["Si", 0.3282, 0.6687, 0.6088], ["Si", 0.3349, 0.169, 0.6094], ["Si", 0.5003, 0.5061, 0.6086], ["Si", 0.6661, 0.835, 0.6082], ["Si", 0.5028, 0.0048, 0.6075], ["Si", 0.6768, 0.3394, 0.6084], ["Si", 0.8337, 0.6688, 0.6094], ["Si", 0.8361, 0.1715, 0.608], ["C", 0.1697, 0.67, 0.5914], ["C", 0.3336, 0.0026, 0.5945], ["C", 0.1688, 0.1674, 0.5943], ["C", 0.3316, 0.5022, 0.5948], ["C", 0.4984, 0.8342, 0.5947], ["C", 0.5033, 0.3366, 0.5959], ["C", 0.6678, 0.6693, 0.5941], ["C", 0.8362, 0.0023, 0.5951], ["C", 0.6695, 0.1699, 0.5935], ["C", 0.8366, 0.5053, 0.5935], ["C", 0.0006, 0.833, 0.594], ["C", 0.0012, 0.3363, 0.5935], ["Si", 0.1676, 0.6673, 0.5508], ["Si", 0.3333, 0.0008, 0.5522], ["Si", 0.1672, 0.1666, 0.5523], ["Si", 0.333, 0.5007, 0.5525], ["Si", 0.4994, 0.833, 0.5524], ["Si", 0.5004, 0.3338, 0.5529], ["Si", 0.6668, 0.667, 0.5524], ["Si", 0.8339, 0.0003, 0.5526], ["Si", 0.6673, 0.1673, 0.552], ["Si", 0.8334, 0.501, 0.5519], ["Si", 0.9995, 0.833, 0.5521], ["Si", 0.0001, 0.3335, 0.5518], ["C", 0.1667, 0.5, 0.5382], ["C", 0.3333, 0.8333, 0.5382], ["C", 0.1667, 1.0, 0.5382], ["C", 0.3333, 0.3333, 0.5382], ["C", 0.5, 0.6667, 0.5382], ["C", 0.5, 0.1667, 0.5382], ["C", 0.6667, 0.5, 0.5382], ["C", 0.8333, 0.8333, 0.5382], ["C", 0.6667, 1.0, 0.5382], ["C", 0.8333, 0.3333, 0.5382], ["C", 0.0, 0.6667, 0.5382], ["C", 0.0, 0.1667, 0.5382], ["Si", 0.1667, 0.5, 0.4962], ["Si", 0.3333, 0.8333, 0.4962], ["Si", 0.1667, 1.0, 0.4962], ["Si", 0.3333, 0.3333, 0.4962], ["Si", 0.5, 0.6667, 0.4962], ["Si", 0.5, 0.1667, 0.4962], ["Si", 0.6667, 0.5, 0.4962], ["Si", 0.8333, 0.8333, 0.4962], ["Si", 0.6667, 1.0, 0.4962], ["Si", 0.8333, 0.3333, 0.4962], ["Si", 0.0, 0.6667, 0.4962], ["Si", 0.0, 0.1667, 0.4962], ["C", 0.1667, 0.6667, 0.4822], ["C", 0.3333, 0.0, 0.4822], ["C", 0.1667, 0.1667, 0.4822], ["C", 0.3333, 0.5, 0.4822], ["C", 0.5, 0.8333, 0.4822], ["C", 0.5, 0.3333, 0.4822], ["C", 0.6667, 0.6667, 0.4822], ["C", 0.8333, 0.0, 0.4822], ["C", 0.6667, 0.1667, 0.4822], ["C", 0.8333, 0.5, 0.4822], ["C", 0.0, 0.8333, 0.4822], ["C", 0.0, 0.3333, 0.4822], ["Si", 0.1667, 0.6667, 0.4403], ["Si", 0.3333, 0.0, 0.4403], ["Si", 0.1667, 0.1667, 0.4403], ["Si", 0.3333, 0.5, 0.4403], ["Si", 0.5, 0.8333, 0.4403], ["Si", 0.5, 0.3333, 0.4403], ["Si", 0.6667, 0.6667, 0.4403], ["Si", 0.8333, 0.0, 0.4403], ["Si", 0.6667, 0.1667, 0.4403], ["Si", 0.8333, 0.5, 0.4403], ["Si", 0.0, 0.8333, 0.4403], ["Si", 0.0, 0.3333, 0.4403], ["C", 1.0, 0.5, 0.4265], ["C", 0.1667, 0.8333, 0.4265], ["C", 0.0, 0.0, 0.4265], ["C", 0.1667, 0.3333, 0.4265], ["C", 0.3333, 0.6667, 0.4265], ["C", 0.3333, 0.1667, 0.4265], ["C", 0.5, 0.5, 0.4265], ["C", 0.6667, 0.8333, 0.4265], ["C", 0.5, 1.0, 0.4265], ["C", 0.6667, 0.3333, 0.4265], ["C", 0.8333, 0.6667, 0.4265], ["C", 0.8333, 0.1667, 0.4265], ["Si", 1.0, 0.5, 0.3845], ["Si", 0.1667, 0.8333, 0.3845], ["Si", 0.0, 0.0, 0.3845], ["Si", 0.1667, 0.3333, 0.3845], ["Si", 0.3333, 0.6667, 0.3845], ["Si", 0.3333, 0.1667, 0.3845], ["Si", 0.5, 0.5, 0.3845], ["Si", 0.6667, 0.8333, 0.3845], ["Si", 0.5, 1.0, 0.3845], ["Si", 0.6667, 0.3333, 0.3845], ["Si", 0.8333, 0.6667, 0.3845], ["Si", 0.8333, 0.1667, 0.3845], ["C", 0.1667, 0.6667, 0.3705], ["C", 0.3333, 0.0, 0.3705], ["C", 0.1667, 0.1667, 0.3705], ["C", 0.3333, 0.5, 0.3705], ["C", 0.5, 0.8333, 0.3705], ["C", 0.5, 0.3333, 0.3705], ["C", 0.6667, 0.6667, 0.3705], ["C", 0.8333, 0.0, 0.3705], ["C", 0.6667, 0.1667, 0.3705], ["C", 0.8333, 0.5, 0.3705], ["C", 0.0, 0.8333, 0.3705], ["C", 0.0, 0.3333, 0.3705], ["H", 0.1667, 0.6667, 0.3468], ["H", 0.3333, 0.0, 0.3468], ["H", 0.1667, 0.1667, 0.3468], ["H", 0.3333, 0.5, 0.3468], ["H", 0.5, 0.8333, 0.3468], ["H", 0.5, 0.3333, 0.3468], ["H", 0.6667, 0.6667, 0.3468], ["H", 0.8333, 0.0, 0.3468], ["H", 0.6667, 0.1667, 0.3468], ["H", 0.8333, 0.5, 0.3468], ["H", 0.0, 0.8333, 0.3468], ["H", 0.0, 0.3333, 0.3468], ["Si", 0.0029, 0.503, 0.9994], ["Si", 0.1681, 0.8381, 0.9986], ["Si", 0.0002, 0.0039, 0.9998], ["Si", 0.168, 0.3359, 1.0], ["Si", 0.3372, 0.6688, 0.0005], ["Si", 0.3336, 0.1704, 0.9985], ["Si", 0.505, 0.5031, 0.9993], ["Si", 0.6665, 0.8353, 0.0002], ["Si", 0.5002, 0.0052, 0.9988], ["Si", 0.6656, 0.3343, 0.9999], ["Si", 0.8353, 0.6708, 0.0012], ["Si", 0.8333, 0.1695, 0.9982], ["C", 0.1687, 0.6698, 0.0132], ["C", 0.3338, 0.0035, 0.0131], ["C", 0.167, 0.1691, 0.0135], ["C", 0.3358, 0.5014, 0.0137], ["C", 0.501, 0.8377, 0.0135], ["C", 0.5007, 0.3352, 0.0138], ["C", 0.6681, 0.6699, 0.0143], ["C", 0.8331, 0.0029, 0.0136], ["C", 0.6675, 0.1689, 0.0133], ["C", 0.8348, 0.5015, 0.0134], ["C", 0.0023, 0.8378, 0.0138], ["C", 0.0006, 0.3356, 0.0132], ["Si", 0.1669, 0.6672, 0.0555], ["Si", 0.3334, 0.0006, 0.0552], ["Si", 0.1669, 0.167, 0.0555], ["Si", 0.3337, 0.5, 0.0557], ["Si", 0.5001, 0.8344, 0.0556], ["Si", 0.4999, 0.3334, 0.0555], ["Si", 0.6667, 0.6671, 0.0559], ["Si", 0.8333, 0.0006, 0.0555], ["Si", 0.6667, 0.1668, 0.0554], ["Si", 0.8335, 0.4999, 0.0556], ["Si", 0.0008, 0.8345, 0.0557], ["Si", 0.9999, 0.3336, 0.0554], ["C", 0.1667, 0.5, 0.0697], ["C", 0.3333, 0.8333, 0.0697], ["C", 0.1667, 1.0, 0.0697], ["C", 0.3333, 0.3333, 0.0697], ["C", 0.5, 0.6667, 0.0697], ["C", 0.5, 0.1667, 0.0697], ["C", 0.6667, 0.5, 0.0697], ["C", 0.8333, 0.8333, 0.0697], ["C", 0.6667, 1.0, 0.0697], ["C", 0.8333, 0.3333, 0.0697], ["C", 0.0, 0.6667, 0.0697], ["C", 0.0, 0.1667, 0.0697], ["Si", 0.1667, 0.5, 0.1117], ["Si", 0.3333, 0.8333, 0.1117], ["Si", 0.1667, 1.0, 0.1117], ["Si", 0.3333, 0.3333, 0.1117], ["Si", 0.5, 0.6667, 0.1117], ["Si", 0.5, 0.1667, 0.1117], ["Si", 0.6667, 0.5, 0.1117], ["Si", 0.8333, 0.8333, 0.1117], ["Si", 0.6667, 1.0, 0.1117], ["Si", 0.8333, 0.3333, 0.1117], ["Si", 0.0, 0.6667, 0.1117], ["Si", 0.0, 0.1667, 0.1117], ["C", 0.1667, 0.6667, 0.1257], ["C", 0.3333, 0.0, 0.1257], ["C", 0.1667, 0.1667, 0.1257], ["C", 0.3333, 0.5, 0.1257], ["C", 0.5, 0.8333, 0.1257], ["C", 0.5, 0.3333, 0.1257], ["C", 0.6667, 0.6667, 0.1257], ["C", 0.8333, 0.0, 0.1257], ["C", 0.6667, 0.1667, 0.1257], ["C", 0.8333, 0.5, 0.1257], ["C", 0.0, 0.8333, 0.1257], ["C", 0.0, 0.3333, 0.1257], ["Si", 0.1667, 0.6667, 0.1676], ["Si", 0.3333, 0.0, 0.1676], ["Si", 0.1667, 0.1667, 0.1676], ["Si", 0.3333, 0.5, 0.1676], ["Si", 0.5, 0.8333, 0.1676], ["Si", 0.5, 0.3333, 0.1676], ["Si", 0.6667, 0.6667, 0.1676], ["Si", 0.8333, 0.0, 0.1676], ["Si", 0.6667, 0.1667, 0.1676], ["Si", 0.8333, 0.5, 0.1676], ["Si", 0.0, 0.8333, 0.1676], ["Si", 0.0, 0.3333, 0.1676], ["C", 1.0, 0.5, 0.1814], ["C", 0.1667, 0.8333, 0.1814], ["C", 0.0, 0.0, 0.1814], ["C", 0.1667, 0.3333, 0.1814], ["C", 0.3333, 0.6667, 0.1814], ["C", 0.3333, 0.1667, 0.1814], ["C", 0.5, 0.5, 0.1814], ["C", 0.6667, 0.8333, 0.1814], ["C", 0.5, 1.0, 0.1814], ["C", 0.6667, 0.3333, 0.1814], ["C", 0.8333, 0.6667, 0.1814], ["C", 0.8333, 0.1667, 0.1814], ["Si", 1.0, 0.5, 0.2234], ["Si", 0.1667, 0.8333, 0.2234], ["Si", 0.0, 0.0, 0.2234], ["Si", 0.1667, 0.3333, 0.2234], ["Si", 0.3333, 0.6667, 0.2234], ["Si", 0.3333, 0.1667, 0.2234], ["Si", 0.5, 0.5, 0.2234], ["Si", 0.6667, 0.8333, 0.2234], ["Si", 0.5, 1.0, 0.2234], ["Si", 0.6667, 0.3333, 0.2234], ["Si", 0.8333, 0.6667, 0.2234], ["Si", 0.8333, 0.1667, 0.2234], ["C", 0.1667, 0.6667, 0.2374], ["C", 0.3333, 0.0, 0.2374], ["C", 0.1667, 0.1667, 0.2374], ["C", 0.3333, 0.5, 0.2374], ["C", 0.5, 0.8333, 0.2374], ["C", 0.5, 0.3333, 0.2374], ["C", 0.6667, 0.6667, 0.2374], ["C", 0.8333, 0.0, 0.2374], ["C", 0.6667, 0.1667, 0.2374], ["C", 0.8333, 0.5, 0.2374], ["C", 0.0, 0.8333, 0.2374], ["C", 0.0, 0.3333, 0.2374], ["H", 0.1667, 0.6667, 0.2611], ["H", 0.3333, 0.0, 0.2611], ["H", 0.1667, 0.1667, 0.2611], ["H", 0.3333, 0.5, 0.2611], ["H", 0.5, 0.8333, 0.2611], ["H", 0.5, 0.3333, 0.2611], ["H", 0.6667, 0.6667, 0.2611], ["H", 0.8333, 0.0, 0.2611], ["H", 0.6667, 0.1667, 0.2611], ["H", 0.8333, 0.5, 0.2611], ["H", 0.0, 0.8333, 0.2611], ["H", 0.0, 0.3333, 0.2611], ["O", 0.5366, 0.3911, 0.6916], ["Tb", 0.0101, 0.8045, 0.8759], ["Tb", 0.827, 0.5062, 0.9356], ["O", 0.6638, 0.3339, 0.9632], ["Tb", 0.1469, 0.6707, 0.8001], ["O", 0.848, 0.1848, 0.6442], ["O", 0.5891, 0.5169, 0.7871], ["O", 0.7969, 0.658, 0.9055], ["O", 0.0702, 0.3528, 0.702], ["Tb", 0.3474, 0.4687, 0.933], ["O", 0.8964, 0.1173, 0.7524], ["O", 0.1665, 0.8347, 0.9624], ["O", 0.4933, 0.5174, 0.6447], ["O", 0.1548, 0.0684, 0.768], ["Tb", 0.2449, 0.2359, 0.8721], ["Tb", 0.1842, 0.6829, 0.9364], ["O", 0.368, 0.67, 0.9086], ["Tb", 0.8258, 0.6886, 0.8083], ["O", 0.0076, 0.5107, 0.9622], ["O", 0.8311, 0.4299, 0.7212], ["O", 0.156, 0.3171, 0.644], ["Tb", 0.5635, 0.4467, 0.7374], ["O", 0.3834, 0.8619, 0.856], ["Tb", 0.3633, 0.9582, 0.7464], ["Tb", 0.1373, 0.2485, 0.7398], ["O", 0.0297, 0.5354, 0.6409], ["O", 0.8392, 0.1739, 0.9621], ["O", 0.7395, 0.6617, 0.7242], ["O", 0.6583, 0.8334, 0.6443], ["B", 0.3634, 0.9548, 0.8746], ["O", 0.3795, 0.9948, 0.6982], ["Tb", 0.5169, 0.9058, 0.8093], ["O", 0.0182, 0.9926, 0.6449], ["O", 0.1502, 0.3328, 0.8998], ["O", 0.5719, 0.9593, 0.7558], ["Tb", 0.5386, 0.8814, 0.9304], ["B", 0.058, 0.94, 0.7548], ["O", 0.495, 0.7261, 0.7033], ["O", 0.0607, 0.0989, 0.8369], ["O", 0.7926, 0.2505, 0.7966], ["O", 0.3185, 0.9182, 0.7939], ["Tb", 0.8333, 0.9759, 0.8618], ["Tb", 0.4916, 0.1945, 0.9311], ["O", 0.7108, 0.3664, 0.8976], ["Tb", 0.5913, 0.3119, 0.8044], ["O", 0.4258, 0.9891, 0.9024], ["Tb", 0.3257, 0.3557, 0.6761], ["Tb", 0.8303, 0.8335, 0.9348], ["O", 0.345, 0.6672, 0.9639], ["O", 0.7459, 0.4752, 0.838], ["O", 0.5469, 0.2353, 0.7565], ["Tb", 0.3734, 0.4637, 0.8062], ["Tb", 0.5371, 0.2014, 0.6746], ["O", 0.2931, 0.671, 0.6452], ["Tb", 0.6255, 0.507, 0.8759], ["B", 0.7432, 0.1898, 0.8246], ["O", 0.8369, 0.6744, 0.965], ["Tb", 0.9575, 0.1655, 0.8015], ["O", 0.1019, 0.8948, 0.7298], ["Tb", 0.7433, 0.2122, 0.7447], ["Tb", 0.2665, 0.599, 0.7145], ["O", 0.7056, 0.1612, 0.6967], ["Tb", 0.9985, 0.1749, 0.9334], ["Tb", 0.8994, 0.3891, 0.678], ["O", 0.0332, 0.6181, 0.8973], ["O", 0.8274, 0.6696, 0.6453], ["O", 0.4311, 0.3407, 0.9036], ["O", 0.6633, 0.8333, 0.9635], ["O", 0.5092, 0.0178, 0.6433], ["O", 0.9939, 0.0076, 0.9631], ["O", 0.1672, 0.336, 0.9631], ["O", 0.3803, 0.2558, 0.8219], ["O", 0.3964, 0.4806, 0.855], ["Tb", 0.2998, 0.6213, 0.8623], ["O", 0.5996, 0.1314, 0.8303], ["O", 0.3369, 0.1666, 0.6468], ["Tb", 0.5813, 0.9281, 0.679], ["O", 0.3487, 0.4354, 0.7272], ["O", 0.1622, 0.8037, 0.6425], ["O", 0.0508, 0.7912, 0.8271], ["O", 0.7887, 0.9295, 0.6973], ["Tb", 0.1727, 0.9561, 0.6793], ["Tb", 0.8955, 0.4274, 0.8646], ["O", 0.2061, 0.7021, 0.7486], ["O", 0.5029, 0.0143, 0.9621], ["O", 0.2671, 0.004, 0.8663], ["O", 0.1628, 0.1449, 0.6975], ["O", 0.0042, 0.9909, 0.8973], ["O", 0.1634, 0.3452, 0.7843], ["O", 0.7061, 0.3463, 0.6441], ["O", 0.9283, 0.5912, 0.7811], ["O", 0.8463, 0.2059, 0.8455], ["O", 0.5128, 0.5079, 0.9634], ["B", 0.1562, 0.6673, 0.6546], ["O", 0.7374, 0.9536, 0.9061], ["Tb", 0.7356, 0.8754, 0.7425], ["Tb", 0.6757, 0.674, 0.676], ["Tb", 0.2119, 0.0241, 0.8163], ["O", 0.743, 0.9516, 0.8135], ["O", 0.3722, 0.671, 0.8118], ["O", 0.7975, 0.7584, 0.8527], ["O", 0.9217, 0.8528, 0.7667], ["Tb", 0.9531, 0.6495, 0.7361], ["Tb", 0.9646, 0.1214, 0.6746], ["O", 0.1254, 0.6555, 0.6859], ["O", 0.0938, 0.5283, 0.8394], ["O", 0.3369, 0.1771, 0.9626]]}, "structure_after_r2scan": {"lattice_angstrom": [[9.228, 5.328, 0.0], [-9.228, 5.328, 0.0], [0.0, 0.0, 45.08]], "sites_fractional": [["Si", 0.004, 0.5037, 0.6046], ["Si", 0.1654, 0.8279, 0.6058], ["Si", 0.0026, 0.9959, 0.6085], ["Si", 0.1624, 0.3294, 0.6081], ["Si", 0.3276, 0.6661, 0.6087], ["Si", 0.3327, 0.1649, 0.6093], ["Si", 0.498, 0.5021, 0.6085], ["Si", 0.6644, 0.8314, 0.6081], ["Si", 0.501, 0.0016, 0.6071], ["Si", 0.6749, 0.336, 0.6082], ["Si", 0.8334, 0.6658, 0.6092], ["Si", 0.8344, 0.1688, 0.6078], ["C", 0.1687, 0.6672, 0.5915], ["C", 0.332, 0.9994, 0.5944], ["C", 0.1673, 0.165, 0.5945], ["C", 0.3301, 0.4995, 0.5949], ["C", 0.4976, 0.8317, 0.5946], ["C", 0.5017, 0.3335, 0.596], ["C", 0.6665, 0.666, 0.5944], ["C", 0.8347, 0.9995, 0.5953], ["C", 0.6679, 0.1671, 0.5935], ["C", 0.8355, 0.5022, 0.5935], ["C", 0.9996, 0.8307, 0.594], ["C", 0.9998, 0.3336, 0.5934], ["Si", 0.1675, 0.6668, 0.5508], ["Si", 0.3328, 0.0002, 0.5521], ["Si", 0.167, 0.1662, 0.5524], ["Si", 0.3325, 0.5002, 0.5526], ["Si", 0.4991, 0.8324, 0.5524], ["Si", 0.5002, 0.3332, 0.5529], ["Si", 0.6667, 0.6664, 0.5524], ["Si", 0.8336, 0.9998, 0.5527], ["Si", 0.6671, 0.1669, 0.552], ["Si", 0.8332, 0.5005, 0.5519], ["Si", 0.9994, 0.8326, 0.5521], ["Si", 0.9999, 0.3331, 0.5517], ["C", 0.1667, 0.5, 0.5382], ["C", 0.3333, 0.8333, 0.5382], ["C", 0.1667, 1.0, 0.5382], ["C", 0.3333, 0.3333, 0.5382], ["C", 0.5, 0.6667, 0.5382], ["C", 0.5, 0.1667, 0.5382], ["C", 0.6667, 0.5, 0.5382], ["C", 0.8333, 0.8333, 0.5382], ["C", 0.6667, 1.0, 0.5382], ["C", 0.8333, 0.3333, 0.5382], ["C", 0.0, 0.6667, 0.5382], ["C", 0.0, 0.1667, 0.5382], ["Si", 0.1667, 0.5, 0.4962], ["Si", 0.3333, 0.8333, 0.4962], ["Si", 0.1667, 1.0, 0.4962], ["Si", 0.3333, 0.3333, 0.4962], ["Si", 0.5, 0.6667, 0.4962], ["Si", 0.5, 0.1667, 0.4962], ["Si", 0.6667, 0.5, 0.4962], ["Si", 0.8333, 0.8333, 0.4962], ["Si", 0.6667, 1.0, 0.4962], ["Si", 0.8333, 0.3333, 0.4962], ["Si", 0.0, 0.6667, 0.4962], ["Si", 0.0, 0.1667, 0.4962], ["C", 0.1667, 0.6667, 0.4822], ["C", 0.3333, 0.0, 0.4822], ["C", 0.1667, 0.1667, 0.4822], ["C", 0.3333, 0.5, 0.4822], ["C", 0.5, 0.8333, 0.4822], ["C", 0.5, 0.3333, 0.4822], ["C", 0.6667, 0.6667, 0.4822], ["C", 0.8333, 0.0, 0.4822], ["C", 0.6667, 0.1667, 0.4822], ["C", 0.8333, 0.5, 0.4822], ["C", 0.0, 0.8333, 0.4822], ["C", 0.0, 0.3333, 0.4822], ["Si", 0.1667, 0.6667, 0.4403], ["Si", 0.3333, 0.0, 0.4403], ["Si", 0.1667, 0.1667, 0.4403], ["Si", 0.3333, 0.5, 0.4403], ["Si", 0.5, 0.8333, 0.4403], ["Si", 0.5, 0.3333, 0.4403], ["Si", 0.6667, 0.6667, 0.4403], ["Si", 0.8333, 0.0, 0.4403], ["Si", 0.6667, 0.1667, 0.4403], ["Si", 0.8333, 0.5, 0.4403], ["Si", 0.0, 0.8333, 0.4403], ["Si", 0.0, 0.3333, 0.4403], ["C", 1.0, 0.5, 0.4265], ["C", 0.1667, 0.8333, 0.4265], ["C", 0.0, 0.0, 0.4265], ["C", 0.1667, 0.3333, 0.4265], ["C", 0.3333, 0.6667, 0.4265], ["C", 0.3333, 0.1667, 0.4265], ["C", 0.5, 0.5, 0.4265], ["C", 0.6667, 0.8333, 0.4265], ["C", 0.5, 1.0, 0.4265], ["C", 0.6667, 0.3333, 0.4265], ["C", 0.8333, 0.6667, 0.4265], ["C", 0.8333, 0.1667, 0.4265], ["Si", 1.0, 0.5, 0.3845], ["Si", 0.1667, 0.8333, 0.3845], ["Si", 0.0, 0.0, 0.3845], ["Si", 0.1667, 0.3333, 0.3845], ["Si", 0.3333, 0.6667, 0.3845], ["Si", 0.3333, 0.1667, 0.3845], ["Si", 0.5, 0.5, 0.3845], ["Si", 0.6667, 0.8333, 0.3845], ["Si", 0.5, 1.0, 0.3845], ["Si", 0.6667, 0.3333, 0.3845], ["Si", 0.8333, 0.6667, 0.3845], ["Si", 0.8333, 0.1667, 0.3845], ["C", 0.1667, 0.6667, 0.3705], ["C", 0.3333, 0.0, 0.3705], ["C", 0.1667, 0.1667, 0.3705], ["C", 0.3333, 0.5, 0.3705], ["C", 0.5, 0.8333, 0.3705], ["C", 0.5, 0.3333, 0.3705], ["C", 0.6667, 0.6667, 0.3705], ["C", 0.8333, 0.0, 0.3705], ["C", 0.6667, 0.1667, 0.3705], ["C", 0.8333, 0.5, 0.3705], ["C", 0.0, 0.8333, 0.3705], ["C", 0.0, 0.3333, 0.3705], ["H", 0.1667, 0.6667, 0.3468], ["H", 0.3333, 0.0, 0.3468], ["H", 0.1667, 0.1667, 0.3468], ["H", 0.3333, 0.5, 0.3468], ["H", 0.5, 0.8333, 0.3468], ["H", 0.5, 0.3333, 0.3468], ["H", 0.6667, 0.6667, 0.3468], ["H", 0.8333, 0.0, 0.3468], ["H", 0.6667, 0.1667, 0.3468], ["H", 0.8333, 0.5, 0.3468], ["H", 0.0, 0.8333, 0.3468], ["H", 0.0, 0.3333, 0.3468], ["Si", 0.0022, 0.5011, 0.9999], ["Si", 0.1671, 0.8363, 0.999], ["Si", 0.9991, 0.0017, 0.0002], ["Si", 0.1653, 0.333, 0.0003], ["Si", 0.336, 0.6668, 0.0007], ["Si", 0.3322, 0.1688, 0.9991], ["Si", 0.5041, 0.5013, 0.9997], ["Si", 0.6664, 0.8333, 0.0008], ["Si", 0.499, 0.0021, 0.9994], ["Si", 0.6627, 0.3307, 0.0006], ["Si", 0.8344, 0.6679, 0.0016], ["Si", 0.8311, 0.168, 0.9991], ["C", 0.1681, 0.6684, 0.0134], ["C", 0.3329, 0.0018, 0.0133], ["C", 0.1657, 0.1672, 0.0137], ["C", 0.3342, 0.4992, 0.0136], ["C", 0.5003, 0.8353, 0.0138], ["C", 0.4992, 0.3336, 0.0142], ["C", 0.6676, 0.6679, 0.0145], ["C", 0.8326, 0.0016, 0.0138], ["C", 0.6656, 0.1664, 0.0139], ["C", 0.8334, 0.4989, 0.0135], ["C", 0.0012, 0.8357, 0.0139], ["C", 0.9993, 0.334, 0.0136], ["Si", 0.1669, 0.667, 0.0556], ["Si", 0.3332, 0.0003, 0.0553], ["Si", 0.1666, 0.1666, 0.0557], ["Si", 0.3334, 0.4994, 0.0557], ["Si", 0.5, 0.834, 0.0558], ["Si", 0.4996, 0.3331, 0.0557], ["Si", 0.6666, 0.6667, 0.0561], ["Si", 0.8331, 0.0004, 0.0556], ["Si", 0.6663, 0.1663, 0.0557], ["Si", 0.8332, 0.4993, 0.0557], ["Si", 0.0006, 0.8342, 0.0558], ["Si", 0.9997, 0.3333, 0.0556], ["C", 0.1667, 0.5, 0.0697], ["C", 0.3333, 0.8333, 0.0697], ["C", 0.1667, 1.0, 0.0697], ["C", 0.3333, 0.3333, 0.0697], ["C", 0.5, 0.6667, 0.0697], ["C", 0.5, 0.1667, 0.0697], ["C", 0.6667, 0.5, 0.0697], ["C", 0.8333, 0.8333, 0.0697], ["C", 0.6667, 1.0, 0.0697], ["C", 0.8333, 0.3333, 0.0697], ["C", 0.0, 0.6667, 0.0697], ["C", 0.0, 0.1667, 0.0697], ["Si", 0.1667, 0.5, 0.1117], ["Si", 0.3333, 0.8333, 0.1117], ["Si", 0.1667, 1.0, 0.1117], ["Si", 0.3333, 0.3333, 0.1117], ["Si", 0.5, 0.6667, 0.1117], ["Si", 0.5, 0.1667, 0.1117], ["Si", 0.6667, 0.5, 0.1117], ["Si", 0.8333, 0.8333, 0.1117], ["Si", 0.6667, 1.0, 0.1117], ["Si", 0.8333, 0.3333, 0.1117], ["Si", 0.0, 0.6667, 0.1117], ["Si", 0.0, 0.1667, 0.1117], ["C", 0.1667, 0.6667, 0.1257], ["C", 0.3333, 0.0, 0.1257], ["C", 0.1667, 0.1667, 0.1257], ["C", 0.3333, 0.5, 0.1257], ["C", 0.5, 0.8333, 0.1257], ["C", 0.5, 0.3333, 0.1257], ["C", 0.6667, 0.6667, 0.1257], ["C", 0.8333, 0.0, 0.1257], ["C", 0.6667, 0.1667, 0.1257], ["C", 0.8333, 0.5, 0.1257], ["C", 0.0, 0.8333, 0.1257], ["C", 0.0, 0.3333, 0.1257], ["Si", 0.1667, 0.6667, 0.1676], ["Si", 0.3333, 0.0, 0.1676], ["Si", 0.1667, 0.1667, 0.1676], ["Si", 0.3333, 0.5, 0.1676], ["Si", 0.5, 0.8333, 0.1676], ["Si", 0.5, 0.3333, 0.1676], ["Si", 0.6667, 0.6667, 0.1676], ["Si", 0.8333, 0.0, 0.1676], ["Si", 0.6667, 0.1667, 0.1676], ["Si", 0.8333, 0.5, 0.1676], ["Si", 0.0, 0.8333, 0.1676], ["Si", 0.0, 0.3333, 0.1676], ["C", 1.0, 0.5, 0.1814], ["C", 0.1667, 0.8333, 0.1814], ["C", 0.0, 0.0, 0.1814], ["C", 0.1667, 0.3333, 0.1814], ["C", 0.3333, 0.6667, 0.1814], ["C", 0.3333, 0.1667, 0.1814], ["C", 0.5, 0.5, 0.1814], ["C", 0.6667, 0.8333, 0.1814], ["C", 0.5, 1.0, 0.1814], ["C", 0.6667, 0.3333, 0.1814], ["C", 0.8333, 0.6667, 0.1814], ["C", 0.8333, 0.1667, 0.1814], ["Si", 1.0, 0.5, 0.2234], ["Si", 0.1667, 0.8333, 0.2234], ["Si", 0.0, 0.0, 0.2234], ["Si", 0.1667, 0.3333, 0.2234], ["Si", 0.3333, 0.6667, 0.2234], ["Si", 0.3333, 0.1667, 0.2234], ["Si", 0.5, 0.5, 0.2234], ["Si", 0.6667, 0.8333, 0.2234], ["Si", 0.5, 1.0, 0.2234], ["Si", 0.6667, 0.3333, 0.2234], ["Si", 0.8333, 0.6667, 0.2234], ["Si", 0.8333, 0.1667, 0.2234], ["C", 0.1667, 0.6667, 0.2374], ["C", 0.3333, 0.0, 0.2374], ["C", 0.1667, 0.1667, 0.2374], ["C", 0.3333, 0.5, 0.2374], ["C", 0.5, 0.8333, 0.2374], ["C", 0.5, 0.3333, 0.2374], ["C", 0.6667, 0.6667, 0.2374], ["C", 0.8333, 0.0, 0.2374], ["C", 0.6667, 0.1667, 0.2374], ["C", 0.8333, 0.5, 0.2374], ["C", 0.0, 0.8333, 0.2374], ["C", 0.0, 0.3333, 0.2374], ["H", 0.1667, 0.6667, 0.2611], ["H", 0.3333, 0.0, 0.2611], ["H", 0.1667, 0.1667, 0.2611], ["H", 0.3333, 0.5, 0.2611], ["H", 0.5, 0.8333, 0.2611], ["H", 0.5, 0.3333, 0.2611], ["H", 0.6667, 0.6667, 0.2611], ["H", 0.8333, 0.0, 0.2611], ["H", 0.6667, 0.1667, 0.2611], ["H", 0.8333, 0.5, 0.2611], ["H", 0.0, 0.8333, 0.2611], ["H", 0.0, 0.3333, 0.2611], ["O", 0.5313, 0.3827, 0.6911], ["Tb", 0.9953, 0.7799, 0.8753], ["Tb", 0.8214, 0.494, 0.9368], ["O", 0.6557, 0.3242, 0.964], ["Tb", 0.1289, 0.6495, 0.8007], ["O", 0.8442, 0.1811, 0.6441], ["O", 0.5798, 0.5001, 0.7877], ["O", 0.7841, 0.6405, 0.9061], ["O", 0.0556, 0.3388, 0.7033], ["Tb", 0.3418, 0.4548, 0.9338], ["O", 0.8828, 0.0965, 0.7514], ["O", 0.1654, 0.8323, 0.9628], ["O", 0.4883, 0.5101, 0.6447], ["O", 0.1348, 0.0527, 0.7697], ["Tb", 0.2325, 0.2173, 0.8728], ["Tb", 0.183, 0.6811, 0.9363], ["O", 0.3673, 0.6552, 0.9087], ["Tb", 0.8083, 0.6758, 0.808], ["O", 0.0084, 0.5086, 0.9627], ["O", 0.8125, 0.4146, 0.7203], ["O", 0.1499, 0.3137, 0.6441], ["Tb", 0.556, 0.429, 0.7373], ["O", 0.3679, 0.8405, 0.8566], ["Tb", 0.3551, 0.9405, 0.7464], ["Tb", 0.1263, 0.2335, 0.7396], ["O", 0.0305, 0.5302, 0.6409], ["O", 0.8328, 0.1729, 0.9629], ["O", 0.7293, 0.6462, 0.7244], ["O", 0.6541, 0.8243, 0.6444], ["B", 0.347, 0.9316, 0.8755], ["O", 0.3725, 0.9824, 0.698], ["Tb", 0.5041, 0.8845, 0.8097], ["O", 0.0138, 0.9872, 0.645], ["O", 0.135, 0.3196, 0.8987], ["O", 0.5611, 0.9441, 0.7574], ["Tb", 0.5333, 0.8684, 0.9314], ["B", 0.0457, 0.9246, 0.7553], ["O", 0.4847, 0.7215, 0.7077], ["O", 0.0489, 0.0767, 0.8373], ["O", 0.7816, 0.2273, 0.7969], ["O", 0.3047, 0.8967, 0.7941], ["Tb", 0.8262, 0.9599, 0.8627], ["Tb", 0.4833, 0.1786, 0.932], ["O", 0.6966, 0.346, 0.8991], ["Tb", 0.5888, 0.2979, 0.8046], ["O", 0.4042, 0.9613, 0.9038], ["Tb", 0.3176, 0.3433, 0.6755], ["Tb", 0.8289, 0.825, 0.9353], ["O", 0.3439, 0.6655, 0.964], ["O", 0.7398, 0.4584, 0.8393], ["O", 0.5359, 0.2157, 0.7566], ["Tb", 0.3618, 0.4443, 0.8061], ["Tb", 0.5318, 0.1904, 0.6744], ["O", 0.2948, 0.6696, 0.6457], ["Tb", 0.6143, 0.4871, 0.8766], ["B", 0.7336, 0.1681, 0.8249], ["O", 0.837, 0.6685, 0.9653], ["Tb", 0.9437, 0.1361, 0.8007], ["O", 0.0964, 0.8846, 0.7306], ["Tb", 0.7362, 0.1974, 0.7442], ["Tb", 0.2531, 0.5834, 0.7153], ["O", 0.6987, 0.1418, 0.6963], ["Tb", 0.9855, 0.1665, 0.934], ["Tb", 0.8919, 0.3806, 0.6768], ["O", 0.0197, 0.5968, 0.898], ["O", 0.8299, 0.6644, 0.6454], ["O", 0.4176, 0.3224, 0.9042], ["O", 0.6643, 0.8297, 0.9643], ["O", 0.5044, 0.0116, 0.643], ["O", 0.9915, 0.0039, 0.9634], ["O", 0.159, 0.3292, 0.9634], ["O", 0.3765, 0.2392, 0.8226], ["O", 0.3816, 0.4587, 0.8549], ["Tb", 0.2832, 0.5969, 0.8631], ["O", 0.591, 0.1121, 0.8312], ["O", 0.3321, 0.1597, 0.6469], ["Tb", 0.5656, 0.9095, 0.6783], ["O", 0.3406, 0.421, 0.7276], ["O", 0.1601, 0.798, 0.6425], ["O", 0.0358, 0.7727, 0.8263], ["O", 0.7768, 0.9085, 0.6967], ["Tb", 0.1634, 0.9432, 0.6792], ["Tb", 0.8811, 0.3997, 0.8661], ["O", 0.1886, 0.6831, 0.7491], ["O", 0.4993, 0.0064, 0.9627], ["O", 0.2534, 0.9831, 0.8669], ["O", 0.1539, 0.1326, 0.6977], ["O", 0.9952, 0.9683, 0.8968], ["O", 0.1487, 0.326, 0.7849], ["O", 0.7019, 0.3407, 0.6442], ["O", 0.9049, 0.5649, 0.7812], ["O", 0.8371, 0.1814, 0.8453], ["O", 0.5126, 0.5059, 0.9637], ["B", 0.155, 0.6624, 0.6544], ["O", 0.7394, 0.9544, 0.9076], ["Tb", 0.7149, 0.8525, 0.7415], ["Tb", 0.6723, 0.6598, 0.6752], ["Tb", 0.2046, 0.0074, 0.8169], ["O", 0.731, 0.9211, 0.8131], ["O", 0.3561, 0.6494, 0.8125], ["O", 0.7815, 0.7372, 0.8536], ["O", 0.9087, 0.8322, 0.7662], ["Tb", 0.9406, 0.6359, 0.7366], ["Tb", 0.9504, 0.1071, 0.6749], ["O", 0.1226, 0.65, 0.6859], ["O", 0.0765, 0.5097, 0.84], ["O", 0.3337, 0.1765, 0.9631]]}, "definitions": "The barrier for holes is the channel's valence edge less the insulator's, and that for electrons is the insulator's conduction edge less the channel's. By our own rule, the glass's valence edge passes over one filled level for every 20 anions, which in oxides usually puts it 0.2 to 0.7 eV under the highest, and with nitrogen can put it further. Its conduction edge passes over up to as many empty levels that are spread over fewer than ten atoms.", "run_times": ["r²SCAN and HSE06 on the channel's crystal in our DFT code (8 atoms): 8 s on 16 vCPUs (Intel Xeon).", "melt, quench and vibrations of the glass with PET-MAD, 6 runs (100 atoms): 2,449 to 4,213 s each on 4 vCPUs (AMD EPYC).", "r²SCAN relaxation of the glass in our DFT code, 6 runs (100 atoms): 281 to 670 s each on 16 vCPUs (Intel Xeon).", "levels of the glass in our DFT code, once with HSE06 and twice with dielectric-dependent PBE0, 6 runs (100 atoms): 306 to 444 s each on 16 vCPUs (Intel Xeon).", "melt and quench of the insulator on the channel with PET-MAD, 10 runs (275 atoms): 1,214 to 2,626 s each on 16 vCPUs (AMD EPYC).", "r²SCAN relaxation of the stack in our DFT code, 10 runs (371 atoms): 246 to 550 s each on 16 vCPUs (Intel Xeon)."]}